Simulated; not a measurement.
{"formula": "HgZn3Se4", "space_group": "Pmn2_1", "property": "lattice thermal conductivity", "of": {"temperature_K": 300}, "method": {"name": "the phonons' Boltzmann equation with three-phonon, four-phonon and isotope scattering, and wave-like tunnelling between branches, on forces from r²SCAN+rVV10", "program": "The DFT code, phono3py 4.13 and FourPhonon 1.3, with our own scripts for the force constants", "known_error": "In our test of r²SCAN near 300 K on 44 crystals that are bonded in three dimensions, it lay typically 13% above single crystals' measured values and 50% above polycrystals', and one in ten was off by a factor of 2."}, "notes": ["Hg and Zn are ordered here on sites with like surroundings, over which a real sample may mix them at random. The conductivity is the ordered model's. Scattering by disorder is left out, so the disordered alloy's may be several times lower, above all where it mixes unlike masses.", "The conductivity is a mean over directions, for the perfect lattice as it is at 0 K, whether or not that survives to this temperature.", "The force constants were fitted to the forces in 86 randomly displaced supercells, with Born charges found by perturbation theory with r²SCAN.", "The strongest bonds set the cubic forces' share, which says little of a loosely held atom.", "The carriers' medians are weighted by the heat that each mode carries, and that of the free path needn't be the product of the other two. These medians follow whichever modes still carry the heat, so more scattering can raise them.", "Branches are counted from the lowest at each wavevector.", "The phonons' mesh has 441 wavevectors, and a listed mode's share of the heat is that of all its equivalent wavevectors together. The modes nearest Γ also stand for the longer waves that the mesh misses, so their shares, and those of the lowest frequencies, depend on the mesh. The four-phonon rates are sampled at random, so the lifetime and share of a mode that is scattered mostly that way can be far off.", "Tunnelling between branches is in the conductivity, and is left out of the shares of the heat and of the medians.", "An element's sites are numbered in the order in which the structure lists them.", "Wavevectors q are in the reciprocal axes of the conventional cell.", "The values leave out spin–orbit coupling.", "The remaining notes are on the crystal's structure and ground state.", "Without spin–orbit coupling, a narrow gap in r²SCAN+rVV10 of a compound of Sb, Te, Hg or Tl can be too wide as well as too narrow."], "structure": {"cell": {"a": 8.127, "b": 7.031, "c": 6.69}, "sites": [["Hg", "2a", 0, 0.1651, 0], ["Zn", "2a", 0, 0.8261, 0.4948], ["Zn", "4b", 0.2495, 0.3357, 0.4927], ["Se", "2a", 0, 0.161, 0.3953], ["Se", "2a", 0, 0.8109, 0.86], ["Se", "4b", 0.2364, 0.6579, 0.3583]], "relaxed_in": "r²SCAN+rVV10", "starting_structure": "a calculated one from the Alexandria database"}, "values": {"conductivity_W_per_m_K": 2.6, "conductivity_by_axis_W_per_m_K": {"a": 2.8, "b": 2.3, "c": 2.7}, "isotopically_pure_conductivity_W_per_m_K": 2.6, "conductivity_in_100_nm_grains_W_per_m_K": 1.5, "conductivity_by_axis_within_one_100_nm_grain_W_per_m_K": {"a": 1.7, "b": 1.3, "c": 1.6}, "frequency_below_which_heat_is_carried_in_100_nm_grains_cm-1": {"50%": 60, "90%": 111}, "percent_of_heat_by_the_lowest_three_branches_in_100_nm_grains": 34, "lattice_thermal_diffusivity_mm2_per_s": 1.6, "isochoric_heat_capacity_MJ_per_m3_K": 1.65, "heat_carriers": {"median_free_path_nm": 55, "median_speed_km_per_s": 1.7, "median_lifetime_ps": 32, "percent_of_heat_capacity_that_carries_half_the_heat": 0.44}, "frequency_below_which_heat_is_carried_cm-1": {"50%": 26, "90%": 100}, "percent_of_heat_by_frequency_cm-1": {"0 to 20": 38, "20 to 40": 23, "40 to 60": 8, "60 to 80": 10, "80 to 100": 11, "100 to 120": 6, "over 120": 4}, "percent_of_heat_by_branch": {"1": 26, "2": 25, "3": 8, "4": 1, "5": 1, "6": 0, "7 to 48": 39}, "modes_that_carry_the_most_heat": [{"branch": 2, "at": "q = (1/7, 0, 0)", "equivalent_wavevectors": 2, "frequency_cm-1": 11, "speed_km_per_s": 1.9, "lifetime_ps": 290, "percent_of_heat": 3.7}, {"branch": 2, "at": "q = (0, 0, 1/9)", "equivalent_wavevectors": 2, "frequency_cm-1": 9, "speed_km_per_s": 1.6, "lifetime_ps": 420, "percent_of_heat": 3.6}, {"branch": 1, "at": "q = (1/7, 0, 0)", "equivalent_wavevectors": 2, "frequency_cm-1": 10, "speed_km_per_s": 1.7, "lifetime_ps": 350, "percent_of_heat": 3.6}, {"branch": 1, "at": "q = (0, 1/7, 0)", "equivalent_wavevectors": 2, "frequency_cm-1": 12, "speed_km_per_s": 1.8, "lifetime_ps": 270, "percent_of_heat": 3.6}, {"branch": 1, "at": "q = (1/7, 0, 1/9)", "equivalent_wavevectors": 4, "frequency_cm-1": 14, "speed_km_per_s": 1.7, "lifetime_ps": 180, "percent_of_heat": 3.2}, {"branch": 3, "at": "q = (0, 1/7, 0)", "equivalent_wavevectors": 2, "frequency_cm-1": 26, "speed_km_per_s": 3.5, "lifetime_ps": 58, "percent_of_heat": 3.0}, {"branch": 3, "at": "q = (1/7, 0, 0)", "equivalent_wavevectors": 2, "frequency_cm-1": 22, "speed_km_per_s": 3.5, "lifetime_ps": 68, "percent_of_heat": 2.9}, {"branch": 1, "at": "q = (0, 0, 1/9)", "equivalent_wavevectors": 2, "frequency_cm-1": 9, "speed_km_per_s": 1.6, "lifetime_ps": 350, "percent_of_heat": 2.8}], "heat_capacity_weighted_anharmonic_linewidth_percent_of_frequency": 2.4, "cubic_forces_at_classical_thermal_displacements_percent_of_harmonic": 23, "four_phonon_percent_of_heat_carrying_phonons_scattering": 19, "tunnelling_percent_of_conductivity": 6}, "ground_state": {"method": "r²SCAN+rVV10", "program": "dft", "energy_above_hull_meV_per_atom": 15, "magnetic_order": "none"}, "notes_on_the_results": {"notes": ["The conductivity would be 29% higher without four-phonon scattering, and 1% lower in the relaxation-time approximation.", "Our own correction for the longest sound waves, which phono3py's mesh samples poorly, gives 16% of the conductivity.", "The grains' walls are taken to scatter every phonon. The conductivity in grains includes 0.15 W/(m K) of tunnelling, which was calculated again with the walls' scattering added to the modes' widths. The values by axis within one grain include tunnelling.", "Tunnelling isn't calculated again for the mean values without four-phonon scattering and with one isotope of each element, but is held at 0.15 W/(m K).", "By the fitted force constants, the lowest optical mode at Γ is 30 cm⁻¹, moving the atoms mostly along a, with 71% of its kinetic energy on Hg and 22% on Se (22% on Se3); and the lowest mode of the waves that double the cell, at q = (0, 1/2, 0), is 27 cm⁻¹, moving the atoms mostly along a, with 59% of its kinetic energy on Hg, 28% on Se (19% on Se3) and 13% on Zn. Under 40 cm⁻¹ the fit can be off by tens of cm⁻¹, and can hide a weak instability. A mode can be low because its atoms are heavy, so these shares needn't show which atom is held most loosely.", "A separate calculation of its harmonic spectrum, by frozen waves, found no imaginary mode at its own wavevectors."]}, "run_times": {"this_property": ["Drawing of randomly displaced supercells: 2 s on 4 vCPUs (Intel Xeon).", "r²SCAN+rVV10 single point, 90 runs: from 17 s (48 atoms, 6 k-points) to 86 s (80 atoms, 12 k-points) on 16 vCPUs (AMD EPYC), summing to 48 min.", "r²SCAN DFPT permittivity and Born charges with their ground state (16 atoms, 72 k-points, 294-point k-mesh for the density and further k-points of its own for the field's response): 3.8 min on 16 vCPUs (AMD EPYC).", "phono3py and FourPhonon, phonon Boltzmann transport with three-phonon scattering and randomly sampled four-phonon processes, after a fit of force constants to given forces (16 atoms, 441 three-phonon q-points): 4.2 min on 16 vCPUs (AMD EPYC).", "Together these used 15 vCPU-hours."]}}